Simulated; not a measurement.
{"formula": "Ni2IrZn4", "space_group": "I4/mmm", "property": "electric field gradients and quadrupole couplings", "method": {"name": "r²SCAN", "program": "our DFT code", "known_error": "These runs use's own PAW data, which differ from the ground state's."}, "notes": ["The gradients are for atoms at rest. Vzz is the tensor's principal value of largest size. A coupling is the size of eQVzz/h, for the isotope's tabulated quadrupole moment Q (Stone, IAEA, INDC(NDS)-0833, 2021).", "Spin–orbit coupling is left out, which can move the gradients at and beside Ir. In our tests it moved some heavy elements' by next to nothing, and Bi's in Bi₂Se₃ by over half."], "caution": "Some of these results are doubtful; see the notes after them.", "values": {"sites": {"Ni": {"Vzz_1e21_V_per_m2": -2.97, "asymmetry": 0.79, "isotope": "61Ni", "quadrupole_coupling_size_MHz": 11.6, "highest_NQR_line_MHz": 6.4}, "Ir": {"Vzz_1e21_V_per_m2": 11.0, "asymmetry": 0.0, "Vzz_axis": "along c", "isotope": "191Ir", "quadrupole_coupling_size_MHz": 218, "highest_NQR_line_MHz": 109}, "Zn": {"Vzz_1e21_V_per_m2": 8.75, "asymmetry": 1.0, "isotope": "67Zn", "quadrupole_coupling_size_MHz": 25.8, "highest_NQR_line_MHz": 6.83}}}, "structure": {"cell": {"a": 5.613, "c": 6.114}, "sites": [["Ni", "4c", 0, 0.5, 0], ["Ir", "2a", 0, 0, 0], ["Zn", "8f", 0.25, 0.25, 0.25]], "relaxed_in": "r²SCAN", "starting_structure": "a calculated one from the Alexandria database"}, "ground_state": {"method": "r²SCAN", "program": "our DFT code", "energy_above_hull_meV_per_atom": 37, "magnetic_order": "none"}, "notes_on_the_results": {"notes": ["By Löwdin's projections in our DFT code, Ir's d orbitals hold 8.58 electrons, and dxy + dx²−y² − (dxz + dyz)/2 − dz² is −0.18, with z along the axis of Vzz. These counts move charge from anions to cations, so they compare only between sites with like neighbours, and to about 0.03 electron. A positive imbalance makes Vzz more positive, but uneven p orbitals, which aren't counted, often outweigh it.", "The gradient at Ir is less sure than the known error says.", "The gradient at Ni is less sure than the known error says. In our repeats of gradients over 0.3 × 10²¹ V/m² that passed our other checks, our DFT code's and VASP's sizes differed by over a quarter at 17 of 48 sites of Ni, against 4% of the sites of most other elements.", "At Ni and Zn, a coarser mesh of k-points may change the gradient by up to a quarter, or by 0.04 × 10²¹ V/m² where it is small.", "Where the asymmetry is near 1, Vzz's sign and axis say little."]}, "run_times": {"this_property": ["Our DFT code, r²SCAN single point with electric field gradients (7 atoms, 16×16×16 k-mesh): 22 s on 4 vCPUs (Intel Xeon).", "Our DFT code, r²SCAN single point with electric field gradients on a coarser k-mesh as a check (7 atoms, 1,944 k-points): 49 s on 4 vCPUs (Intel Xeon).", "Our DFT code, r²SCAN single point (7 atoms, 10×10×10 k-mesh): 20 s on 4 vCPUs (AMD EPYC).", "Together these used 6.1 vCPU-minutes."]}}